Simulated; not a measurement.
{"formula": "Na2TlVBr6", "space_group": "P1", "property": "relaxed structure and formation energy", "method": {"name": "r²SCAN+U+rVV10 (U = 1 eV on V)", "program": "our DFT code", "known_error": "On oxides and halides with a U in our tests, it missed measured formation enthalpies by 0.03 eV per atom and volumes by 2% on average. Its competing phases and elements may have used any of our builds. Put on one zero, their energies agreed within 0.13 meV per atom in nine of ten, but about one magnetic run in fifty ended in another state."}, "notes": ["A learned potential took the relaxation's first steps, and DFT finished it. No distortion of lower symmetry was looked for, except any that an order of spins or orbitals brings, so the crystal may be unstable against one.", "The values with spin–orbit coupling rest on a further run, with no atom moved and the spins started along c. All the others leave it out. In our tests on six compounds, our DFT code and VASP differed by 0.01 eV per atom on average in the coupling's effect on the formation energy.", "The hull is built from a list of measured and predicted phases of these elements, in the same method. Most of those were relaxed by a learned potential and then loosely by DFT, which in a few left the potential's cell as it was.", "The energies of the metals with a U, and of O₂, F₂ and Cl₂, each have a shift that is fitted to measured formation enthalpies.", "A label such as Na1 counts that element's sites, in the structure's order.", "The formation energy is relative to bcc Na, hcp Tl, V's fitted energy and solid Br₂.", "Our list of phases has no other structure of this formula, so none was compared.", "In our tests on five chlorides and bromides, the gap in r²SCAN with a U was up to 1.5 eV too narrow.", "r²SCAN+U+rVV10 can choose the wrong magnetic order, or give one to a crystal that really has none.", "With a U, an order of the d orbitals can distort a crystal far more than it really does."], "caution": "Some of these results are doubtful; see the notes after them.", "structure": {"cell": {"a": 7.179, "b": 7.225, "c": 7.795, "alpha": 62.69, "beta": 62.83, "gamma": 60.4}, "sites": [["Na", "1a", 0, 0, 0], ["Na", "1a", 0.4772, 0.476, 0.5666], ["Tl", "1a", 0.1866, 0.1824, 0.4405], ["V", "1a", 0.6682, 0.6663, 0.9964], ["Br", "1a", 0.0389, 0.7338, 0.7799], ["Br", "1a", 0.2882, 0.6246, 0.231], ["Br", "1a", 0.4505, 0.0318, 0.777], ["Br", "1a", 0.628, 0.8492, 0.2315], ["Br", "1a", 0.744, 0.446, 0.7746], ["Br", "1a", 0.846, 0.2875, 0.2336]], "relaxed_in": "r²SCAN+U+rVV10 (U = 1 eV on V)", "before_relaxation": {"source": "a calculated one from the Alexandria database", "space_group": "R3", "cell": {"a": 7.395, "c": 20.151}, "sites": [["Na", "3a", 0, 0, 0], ["Na", "3a", 0, 0, 0.4809], ["Tl", "3a", 0, 0, 0.1906], ["V", "3a", 0, 0, 0.6738], ["Br", "9b", 0.0034, 0.2905, 0.7447], ["Br", "9b", 0.0255, 0.7366, 0.596]]}}, "values": {"formation_energy_eV_per_atom": -1.28, "energy_above_hull_meV_per_atom": 55, "band_gap_eV": 1.18, "gap_is_direct": false, "least_direct_gap_eV": 1.27, "density_g_per_cm3": 4.35, "volume_Å3_per_atom": 29.82, "magnetic_order": "ferromagnetic", "kind_of_order_is_decided_in_this_method": false, "net_moment_μB_per_formula_unit": 2.0, "formation_energy_with_spin_orbit_eV_per_atom": -1.26, "band_gap_with_spin_orbit_eV": 1.13, "dimensions_of_bonding": 3, "is_polar": true, "nearest_neighbours_Å": {"V–Br": 2.56, "Na–Br": 2.87, "Tl–Br": 3.13}, "neighbours": {"Na1": "6 Br (3 at 2.87 and 3 at 2.96 Å) [NaBr₆ octahedron, angles 75 to 98°]", "Na2": "6 Br at 2.90 to 3.02 Å [NaBr₆ octahedron, angles 72 to 100°]", "Tl": "6 Br at 3.13 to 3.41 Å [TlBr₆ octahedron, angles 81 to 103°]", "V": "6 Br (2 at 2.56 and 4 at 2.57 Å) [VBr₆ octahedron, angles 86 to 95°]", "Br1, Br2, Br3, Br4, Br5 and Br6": "1 V at 2.56 to 2.57 Å, 2 Na at 2.87 to 3.02 Å and 1 Tl at 3.13 to 3.41 Å"}, "shortest_distances_of_other_pairs_Å": {"Na–Tl": 3.7, "Na–V": 3.77}, "lowest_mixture_of_other_formulas": [{"formula": "Tl3V2Br9", "space_group": "P6_3/mmc", "share_of_atoms": 0.467, "formation_energy_eV_per_atom": -1.018, "structure_is_by_analogy": true}, {"formula": "NaBr", "space_group": "Fm-3m", "share_of_atoms": 0.4, "formation_energy_eV_per_atom": -1.8, "structure_is_from": "the Materials Project"}, {"formula": "VBr3", "space_group": "P-1", "share_of_atoms": 0.133, "formation_energy_eV_per_atom": -1.048, "structure_is_by_analogy": true}], "energy_above_that_mixture_meV_per_atom": 55}, "notes_on_the_results": {"notes": ["The crystal's relaxation began in space group R3 with 10 atoms in the primitive cell, and didn't keep that symmetry.", "Through its 6 Br, Na1 shares a face with 1 Tl, edges with 3 V, and corners with 6 Na (Na–Br–Na 118 to 146°) and 3 Tl. Through its 6 Br, Na2 shares a face with 1 V, edges with 3 Tl, and corners with 6 Na (Na–Br–Na 118 to 146°) and 3 V. Through its 6 Br, Tl shares a face with 1 Na, edges with 3 Na, and corners with 3 Na and 6 V. Through its 6 Br, V shares a face with 1 Na, edges with 3 Na, and corners with 3 Na and 6 Tl.", "The magnetic order is undecided, since the lowest states are too close to rank with confidence. The spins lie 7.2 Å or more apart and hardly couple, so they would be paramagnetic at all but the lowest temperatures.", "The gap depends on the order: in r²SCAN+U+rVV10 and on the same k-points, another state, with opposed spins and no net moment, has a gap that is 0.09 eV wider.", "Occupations of the d shells' natural orbitals, out of 1 for each spin, with U = 1 eV on V: V, majority 0.99 × 2, 0.31 × 2, 0.14 and minority 0.23 × 2, 0.08, 0.06 × 2.", "The electrons with a U may settle in several states, and this is the lowest that a search found in this cell. The orbitals with a U have less symmetry than the starting structure, and the atoms were free to follow.", "The band gap is indirect, from a point near k = (0.23, 0.33, −0.28) to the zone-boundary point k = (0, 0.5, 0). Both edges of the gap belong to the majority spin. The least direct gap within one spin lies at a point near k = (0.14, 0.22, 0.48). Here k is in the reciprocal axes of the conventional cell."]}, "run_times": {"relaxation_and_ground_state": ["The learned potential PET-OMat, first guess at the structure, which DFT may not use (10 atoms): 14 s on 4 vCPUs (Intel Xeon).", "Our DFT code, r²SCAN+U+rVV10 single point (10 atoms, 3×3×3 k-mesh, spin-polarised): 2.1 min on 4 vCPUs (Intel Xeon).", "Our DFT code, r²SCAN+U+rVV10 search for the lowest filling of the orbitals, 3 runs (10 atoms, spin-polarised, light settings): from 63 s (12 k-points) to 3.3 min (2×2×2 k-mesh) on 4 vCPUs (Intel Xeon), summing to 6.5 min.", "Our DFT code, r²SCAN+U+rVV10 single point, 6 runs (10 atoms): from 22 s to 50 s (both of those: 3×3×3 k-mesh, spin-polarised) on 4 vCPUs (Intel Xeon), summing to 3.4 min.", "Our DFT code, r²SCAN+U+rVV10 single point, 13 runs (spin-polarised): from 13 s (10 atoms, 48 k-points, light settings) to 28 s (10 atoms, 48 k-points) on 16 vCPUs (Intel Xeon), summing to 4.4 min.", "Our DFT code, r²SCAN+U+rVV10 relaxation, 6 runs (spin-polarised): from 22 s (10 atoms, 48 k-points, 2 steps) to 76 s (20 atoms, 72 k-points, 2 steps) on 16 vCPUs (Intel Xeon), summing to 4.9 min.", "Our DFT code, r²SCAN+U+rVV10 single point with band energies, 5 runs (10 atoms, spin-polarised): from 11 s (3×3×3 k-mesh, bands at 19 k-points) to 42 s (144 k-points, bands at 156 k-points) on 16 vCPUs (Intel Xeon), summing to 2.6 min.", "Our DFT code, r²SCAN+U+rVV10+SOC single point with band energies (10 atoms, 3×3×3 k-mesh, bands at 19 k-points): 38 s on 16 vCPUs (Intel Xeon).", "Together these used 4.2 vCPU-hours."]}}